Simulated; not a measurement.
{"formula": "Nd2Cu2O5", "space_group": "Pbam", "property": "magnetic ground state among collinear orders", "method": {"name": "r²SCAN+U (U = 3 eV on Cu)", "program": "our DFT code", "known_error": "It can choose the wrong order, or give one to a crystal that really has none, and on three antiferromagnets of divalent Cu in our tests, r²SCAN with a U made the strongest coupling 1.3 to 1.9 times the measured one. Its competing phases and elements may have used any of our builds. Put on one zero, their energies agreed within 0.13 meV per atom in nine of ten, but about one magnetic run in fifty ended in another state."}, "notes": ["The moments are spins alone, and a site's is that within a sphere whose radius is about 0.4 of its atom's shortest bond.", "A label such as O3 counts that element's sites, in the structure's order.", "Nd is calculated as trivalent, with its 4f electrons held in the core, so their moment and levels are left out. Its PAW file is pslibrary's, regenerated with an added f projector that was set by agreement with VASP.", "In our tests on ten oxides and oxychlorides of divalent Cu, the gap in r²SCAN with a U missed measured ones by 0.4 eV on average, and was from 1.0 too narrow to 0.4 too wide."], "caution": "Some of these results are doubtful; see the notes after them.", "structure": {"cell": {"a": 5.728, "b": 10.016, "c": 3.77}, "sites": [["Nd", "4g", 0.1451, 0.1505, 0], ["Cu", "4h", 0.1894, 0.4064, 0.5], ["O", "2b", 0, 0, 0.5], ["O", "4g", 0.2249, 0.4007, 0], ["O", "4h", 0.0891, 0.7034, 0.5]], "relaxed_in": "r²SCAN+U (U = 3 eV on Cu)", "starting_structure": "a calculated one from the Materials Project"}, "values": {"magnetic_order_without_4f_moments": "antiferromagnetic", "kind_of_order_is_decided_in_this_method": true, "net_moment_without_4f_moments_μB_per_formula_unit": 0.0, "site_moments_without_4f_moments_μB": {"Cu": [0.6, -0.6], "O3": [0.09, -0.09]}, "list_of_orders": [{"order": "the ground state's order (spins opposed in all of the Cu–Cu pairs at 2.78 Å, all at 3.75 Å, all at 4.15 Å and none at 4.30 Å)", "energy_meV_per_magnetic_atom": -117}, {"order": "spins opposed in none of the Cu–Cu pairs at 2.78 Å, all at 3.75 Å, all at 4.15 Å and half at 4.30 Å", "energy_meV_per_magnetic_atom": -112}, {"order": "spins opposed in all of the Cu–Cu pairs at 2.78 Å, all at 3.75 Å, all at 4.15 Å and all at 4.30 Å", "energy_meV_per_magnetic_atom": -108}, {"order": "spins opposed in none of the Cu–Cu pairs at 2.78 Å, all at 3.75 Å, none at 4.15 Å and none at 4.30 Å", "energy_meV_per_magnetic_atom": -83}, {"order": "parallel spins", "energy_meV_per_magnetic_atom": 0}]}, "ground_state": {"method": "r²SCAN+U", "program": "our DFT code", "energy_above_hull_meV_per_atom": 32}, "notes_on_the_results": {"notes": ["By their coarse meshes of k-points, the list's energies can be several meV off.", "Spins are opposed in all of the Cu–Cu pairs at 2.87 Å and in all at 3.77 Å. The pairs that O bridges at over 140° are Cu–O–Cu at 3.77 Å (167°) and 4.02 Å (180°), all opposed; and Cu–O–Cu at 4.25 Å (157°), all parallel.", "This is the lowest state found from 14 collinear starts. The list's distances and energies, per Cu, are from rougher runs with fewer k-points, on the structure relaxed from parallel spins. With the two compared states relaxed and with the full k-points, this state lies 131 meV per Cu below parallel spins. The list leaves out further states, from −80 up.", "The electrons with a U may settle in several states, and this is the lowest that a search found in this cell."]}}